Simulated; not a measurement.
{"formula": "BaIrZn3", "space_group": "Imma", "property": "Mössbauer parameters", "of": {"nucleus": "193Ir"}, "method": {"name": "r²SCAN", "program": "dft", "known_error": "These runs use's own PAW data, which differ from the ground state's."}, "notes": ["Spin–orbit coupling is left out, which can move the gradients at and beside Ir. In our tests it moved some heavy elements' by next to nothing, and Bi's in Bi₂Se₃ by over half.", "Where the asymmetry is near 1, the signs and Vzz's axis say little."], "structure": {"cell": {"a": 6.695, "b": 9.573, "c": 7.018}, "sites": [["Ba", "4e", 0, 0.25, 0.4223], ["Ir", "4a", 0, 0, 0], ["Zn", "4e", 0, 0.25, 0.9327], ["Zn", "8g", 0.25, 0.5375, 0.25]], "relaxed_in": "r²SCAN", "starting_structure": "a calculated one from the Open Quantum Materials Database"}, "values": {"sites": {"Ir": {"isomer_shift_mm_per_s": 0.47, "quadrupole_splitting_mm_per_s": 1.0, "Vzz_1e21_V_per_m2": 5.78, "asymmetry": 0.86, "Vzz_axis": "at 53° to its shortest bond (to Zn)"}}}, "ground_state": {"method": "r²SCAN", "program": "dft", "energy_above_hull_meV_per_atom": 0, "magnetic_order": "none"}, "notes_on_the_results": {"notes": ["The parameters are for atoms at rest. Velocities are for the γ ray of 73 keV. The splitting has the sign of eQVzz, for the ground level's tabulated quadrupole moment Q of +751 mb (Stone, IAEA, INDC(NDS)-0833, 2021).", "By Löwdin's projections in the DFT code, Ir's d orbitals hold 8.56 electrons, and dxy + dx²−y² − (dxz + dyz)/2 − dz² is −0.07, with z along the axis of Vzz. These counts move charge from anions to cations, so they compare only between sites with like neighbours, and to about 0.03 electron. A positive imbalance makes Vzz more positive, but uneven p orbitals, which aren't counted, often outweigh it.", "The isomer shift is against Ir metal, from the density at the nucleus by a straight line that is fitted to the measured shifts of 7 sites. So few sites make the known error itself unsure, and five of them are complex ions, which we calculated in salts of our own choice."]}, "run_times": {"this_property": ["r²SCAN single point with electric field gradients (10 atoms, 12×12×12 k-mesh): 1.9 min on 4 vCPUs (Intel Xeon).", "r²SCAN single point with electric field gradients on a coarser k-mesh as a check (10 atoms, 10×10×10 k-mesh): 94 s on 4 vCPUs (Intel Xeon).", "r²SCAN single point (10 atoms, 400 k-points): 43 s on 4 vCPUs (AMD EPYC).", "Together these used 17 vCPU-minutes."]}}